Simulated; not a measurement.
{"formula": "VMnCoRu", "space_group": "F-43m", "property": "plasma frequency and Fermi velocity", "method": {"name": "r²SCAN", "program": "The DFT code and BoltzTraP2 26.3.1", "known_error": "In our tests on 28 metals, its plasma frequencies missed the measured ones by 13% in the median and were mostly too high, most of all in the magnets Fe and FeSn, at 1.7 and 2.6 times the measured."}, "notes": ["BoltzTraP2 interpolated the bands from 145 irreducible k-points. The sums over the Fermi surface are at 300 K, without spin–orbit coupling. The plasma frequency is Drude's, unscreened. All electrons are taken to have one mean free path λ, which isn't calculated. Correlations that make electrons heavier are left out.", "These are the figures of the magnetic order that is given, and can change much with that order.", "The remaining notes are on the crystal's structure and ground state.", "r²SCAN puts the magnetic metals Cr, Fe and Co too low in energy beside many of their compounds, so one that has been made can seem unstable, most of all where that element is among its competing phases.", "r²SCAN can give a metal moments that are too large, or that the real one lacks, and can choose the wrong order."], "structure": {"cell": {"a": 5.888}, "sites": [["V", "4a", 0, 0, 0], ["Mn", "4b", 0.5, 0.5, 0.5], ["Co", "4c", 0.25, 0.25, 0.25], ["Ru", "4d", 0.75, 0.75, 0.75]], "relaxed_in": "r²SCAN", "starting_structure": "a calculated one from the Alexandria database"}, "values": {"plasma_frequency_eV": 2.48, "rms_fermi_velocity_1e5_m_per_s": 3.53, "resistivity_times_mean_free_path_1e-16_ohm_m2": 30.8, "spin_polarisation_of_current_percent": 18}, "ground_state": {"method": "r²SCAN", "program": "dft", "energy_above_hull_meV_per_atom": 52, "magnetic_order": "ferromagnetic"}, "notes_on_the_results": {"notes": ["The mean plasma frequency is 1.90 eV for the majority spin and 1.58 eV for the minority spin, which add in squares. In these sums the two spins have 0.13 and 0.11 states per eV and atom, with root-mean-square velocities of 3.74 and 3.27 × 10⁵ m/s. With one relaxation time, the current's spin polarisation is 18%, in favour of the majority spin."]}, "run_times": {"this_property": ["r²SCAN single point with band energies, 3 runs (4 atoms, 16×16×16 k-mesh, spin-polarised): from 21 s (bands at 56 k-points) to 35 s (bands at 320 k-points) on 4 vCPUs (AMD EPYC), summing to 78 s.", "BoltzTraP2, band interpolation and Boltzmann transport, 2 runs (4 atoms, 8 bands): 9 s (56 irreducible k-points) and 10 s (145 irreducible k-points) on 4 vCPUs (AMD EPYC).", "Together these used 6.5 vCPU-minutes."]}}